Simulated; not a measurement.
{"material": "amorphous Si₀.₈Al₀.₂O₀.₄₂N₀.₉₉ on GaN", "family": "amorphous insulators on GaN and silicon carbide", "design": {"channel": "GaN", "host": "Si", "guest": "Al", "share": 0.2, "nitrogen": 0.7}, "what": "band alignment of amorphous Si₀.₈Al₀.₂O₀.₄₂N₀.₉₉ on GaN(0001)", "method": "The line-up is the mean of 10 stacks in r²SCAN, and the insulator's edges are the median of 6 vibrating cells in dielectric-dependent PBE0. All were quenched with the learned potential PET-MAD. The channel's edges are HSE06's, with spin–orbit coupling. The code is our DFT code, but for the channel's lattice and spin–orbit shift and the permittivity, which are VASP's. The interfaces are abrupt, with no interlayer. A stack has a gap if r²SCAN gives it over 0.3 eV at its one k-point. The others are averaged in, and the barriers are unsound if they are the majority. The optical permittivity is from r²SCAN in VASP.", "check_against_measurements": {"summary": "Barriers for holes were compared with 18 photoemission values from three groups, mostly of simple oxides on GaN. A change of insulator within one group's values was 0.63 eV off, against 1.03 eV for predicting no change, but among the metal oxides alone it was hardly better than predicting no change. Barriers for electrons failed the same check (1.6 eV off, no better than no change), and oxynitrides, the interface's own dipole and the other properties are unchecked.", "properties": {"barrier for holes": {"bar": "missed, with an error in a change of 0.63 eV, where 0.5 was allowed and predicting no change gives 1.03", "least_change_taken_as_resolved": "0.65 eV"}}, "failed": {"barrier for electrons": "an error in a change of 1.63 eV, against a bar of 0.50 and 1.60 for predicting no change"}}, "known_limit": "Against 12 measured cases on GaN and SiC, ten of this method's conduction edges were within about 0.8 eV, as often high as low. MgO's was about 3 eV too low, and that of an oxide of Al and Ti 1.5 eV too high. So a change in the barrier for electrons between insulators was no better than predicting none.", "caveats": ["By our own rule, a cell is partly crystallised if its cations' strongest Bragg peak is over half a perfect crystal's. Glassy ones have 0.15 to 0.4 of it, and some lie between.", "The hybrid's gaps of these glasses can miss those of real films by about 2 eV either way. Silica's is 9.9 eV against a measured 8.9 (Afanas'ev and Stesmans, 2000), and MgO's barriers on GaN are 2.3 eV for holes and 0.1 for electrons, against a measured 1.2 and 2.8 (Supardan and colleagues, 2019)."], "against_photoemission": "This very pair wasn't compared. In the check's Si₃N₄ on GaN, the barrier for holes is 0.53 eV above one group's measured value. Nitrogen moves the valence edge, and this design may miss by another amount.", "percent_of_stacks_with_a_gap": 90.0, "channel_gap_ev": 3.154, "values": {"electron_barrier_ev": 2.069, "hole_barrier_ev": 0.276, "insulator_gap_ev": 5.499, "density_g_cm3": 2.652, "optical_permittivity": 3.278}, "standard_errors_of_sampling": {"electron_barrier_ev": 0.161, "hole_barrier_ev": 0.159, "insulator_gap_ev": 0.124, "density_g_cm3": 0.036, "optical_permittivity": 0.027}, "partly_crystallised_but_counted_with_the_rest": {"stacks": "0 of 10", "cells_of_the_glass": "0 of 6"}, "definitions": "The barrier for holes is the channel's valence edge less the insulator's, and that for electrons is the insulator's conduction edge less the channel's. By our own rule, the glass's valence edge passes over one filled level for every 20 anions, which in oxides usually puts it 0.2 to 0.7 eV under the highest, and with nitrogen can put it further. Its conduction edge passes over up to as many empty levels that are spread over fewer than ten atoms.", "run_times": ["r²SCAN and HSE06 on the channel's crystal in our DFT code (4 atoms): 11 s on 16 vCPUs (Intel Xeon).", "melt, quench and vibrations of the glass with PET-MAD, 6 runs (130 atoms): 995 to 1,104 s each on 4 vCPUs (Intel Xeon).", "r²SCAN relaxation of the glass in our DFT code, 6 runs (130 atoms): 115 to 200 s each on 16 vCPUs (Intel Xeon).", "levels of the glass in our DFT code, once with HSE06 and twice with dielectric-dependent PBE0, 6 runs (130 atoms): 174 to 273 s each on 16 vCPUs (AMD EPYC, Intel Xeon).", "melt and quench of the insulator on the channel with PET-MAD, 10 runs (307 atoms): 1,317 to 4,318 s each on 16 vCPUs (AMD EPYC).", "r²SCAN relaxation of the stack in our DFT code, 10 runs (397 atoms): 263 to 667 s each on 16 vCPUs (AMD EPYC, Intel Xeon)."]}